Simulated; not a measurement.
{"formula": "Sr2CaP2", "space_group": "Cmc2_1", "property": "large polarons", "method": {"name": "r²SCAN+rVV10, by Fröhlich's model and Feynman's solution of it, from the band masses, the Born charges and the vibrations at Γ, with the response to a field in r²SCAN", "program": "dft", "known_error": "In our tests on six simple semiconductors and halides, the electrons' coupling lay within 20% of the value that follows from measurements in five (listed by Devreese, arXiv:cond-mat/0004497) and was half of it in CuCl (whose measured phonon we took from memory), and holes, edges of d or f bands and compounds of Pb, Bi or Po weren't tested."}, "notes": ["Masses are in electron masses, at the polar phonons' energy from each band edge, and α is the Fröhlich coupling. The model leaves out short-range forces, which can trap a carrier whatever its α.", "Here k is in the reciprocal vectors of the cell that is given.", "The remaining notes are on the crystal's structure and ground state.", "The gap in r²SCAN+rVV10 is typically 20 to 30% too narrow, by our tests."], "values": {"electron_frohlich_coupling": 1.28, "electron_polaron_binding_meV": 40, "electron_polaron_mass_m_e": 0.57, "hole_frohlich_coupling": 1.63, "hole_polaron_binding_meV": 52, "hole_polaron_mass_m_e": 0.9, "mean_longitudinal_polar_phonon_meV": 31}, "structure": {"cell": {"a": 4.49, "b": 17.116, "c": 7.728}, "sites": [["Sr", "4a", 0, 0.0436, 0], ["Sr", "4a", 0, 0.2034, 0.3419], ["Ca", "4a", 0, 0.4033, 0.1477], ["P", "4a", 0, 0.1792, 0.7453], ["P", "4a", 0, 0.4407, 0.7902]], "relaxed_in": "r²SCAN+rVV10", "starting_structure": "a calculated one, made by putting other elements into a structure from the Materials Project or the Crystallography Open Database and relaxing it with the learned potential PET-OMat"}, "ground_state": {"method": "r²SCAN+rVV10", "program": "dft", "energy_above_hull_meV_per_atom": 23, "magnetic_order": "none"}, "notes_on_the_results": {"notes": ["ε∞ is 6.37 and ε₀ is 14.4, and 1/ε∞ − 1/ε₀, as a mean over directions, is 0.0873. The longitudinal polar modes that screen most lie between 22 and 42 meV.", "Electrons, at the zone-boundary point k = (0, 1, 0): the conductivity mass is 0.44, and α uses ⟨√m⟩² = 0.48. Summed over the polar modes, α is 1.28, and with a mean phonon of 31 meV the length √(ħ/2mω) is 16.0 Å. The polaron is bound by 40.5 meV, and its mass is 0.57. With the band's anisotropy, the coupling is taken to add to the polaron's mass as α = 1.45 would in a round band. By direction and band, the masses run from about 0.24 to 0.78 or more, so one mass stands for them only roughly.", "Holes, at the zone-boundary point k = (0, 1, 0): the conductivity mass is 0.58, and α uses ⟨√m⟩² = 0.78. Summed over the polar modes, α is 1.63, and with a mean phonon of 31 meV the length √(ħ/2mω) is 12.6 Å. The polaron is bound by 51.6 meV, and its mass is 0.90. With the band's anisotropy, the coupling is taken to add to the polaron's mass as α = 2.25 would in a round band. By direction and band, the masses run from about 0.24 to 1.9 or more, so one mass stands for them only roughly."]}, "run_times": {"this_property": ["r²SCAN+rVV10 finite-difference Γ-point phonons with their ground state (10 atoms, 48 k-points): 53 s on 16 vCPUs (AMD EPYC).", "r²SCAN DFPT permittivity and Born charges with their ground state (10 atoms, 48 k-points, 384-point k-mesh for the density and further k-points of its own for the field's response): 58 s on 16 vCPUs (AMD EPYC).", "r²SCAN+rVV10 single point with band energies (10 atoms, 45 k-points, bands at 56 k-points): 10 s on 16 vCPUs (AMD EPYC).", "Together these used 32 vCPU-minutes."]}}